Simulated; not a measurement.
{"formula": "CaAgVO4", "space_group": "Pnma", "property": "refractive index and optical absorption", "method": {"name": "r²SCAN by independent particles, moved to HSE06's gap, without excitons, local fields, phonons or spin–orbit coupling", "program": "dft", "known_error": "In our tests on 54 crystals with direct gaps over 1.2 eV, it missed the refractive index measured below the gap by 3% on average, while Abbe numbers were about a quarter too high, and absorption near the edge was often only half the measured."}, "notes": ["The onsets share the error of HSE06's gap. In our tests on 25 oxides of early transition metals to which it gave 2 to 4 eV, HSE06 missed the measured gap, mostly an edge of absorption, by 0.4 eV on average, and was usually too wide.", "Coordinates of k are in the reciprocal axes of the conventional cell.", "The remaining notes are on the crystal's structure and ground state.", "r²SCAN puts Cu's and Ag's filled d levels too high, so such a compound's gap is typically 0.8 to 1.5 eV too narrow, and can close."], "structure": {"cell": {"a": 7.035, "b": 5.896, "c": 9.346}, "sites": [["Ag", "4c", 0.2166, 0.25, 0.062], ["Ca", "4c", 0.4988, 0.25, 0.7651], ["V", "4c", 0.2417, 0.25, 0.3967], ["O", "4c", 0.0316, 0.25, 0.4844], ["O", "4c", 0.4191, 0.25, 0.5207], ["O", "8d", 0.2434, 0.509, 0.79]], "relaxed_in": "r²SCAN", "starting_structure": "a calculated one from the Materials Cloud three-dimensional crystals database, as copied in the data set Massive Atomic Diversity"}, "values": {"refractive_index_at_long_wavelengths": 2.04, "electronic_permittivity": 4.15, "refractive_index_at_589_nm": 2.1, "refractive_index_at_589_nm_by_polarisation": {"along a": 2.19, "along b": 2.03, "along c": 2.08}, "birefringence_at_long_wavelengths": 0.133, "birefringence_at_589_nm": 0.159, "abbe_number": 23, "onset_of_direct_absorption_at_1_per_μm_eV": 3.98, "onset_above_band_gap_eV": 0.24, "onset_of_direct_absorption_at_10_per_μm_eV": 4.18, "direct_absorption_at_589_nm_per_μm": 0, "efficiency_of_an_ideal_solar_cell_0.5_μm_thick_by_direct_absorption_percent": 0.0}, "ground_state": {"method": "r²SCAN", "program": "dft", "energy_above_hull_meV_per_atom": 0, "magnetic_order": "none"}, "notes_on_the_results": {"notes": ["Every transition is moved up by 1.23 eV, which makes the least direct gap 3.94 eV, as in HSE06. The band gap in HSE06 is 3.74 eV, and without phonons nothing is absorbed between the two.", "The transition across r²SCAN's least direct gap, at a point near k = (0, 0, 0.12), is forbidden or nearly so: its Kane energy 2|p|²/m is under 0.01 eV. The first transition at that point whose mean Kane energy is 1 eV or more lies 2.16 eV higher.", "Some polarisation reaches 1 per μm at 3.96 eV, and at 4.23 eV all of them do, a spread of 0.27 eV. By axis, it is first reached at 3.96 eV along a, 4.23 eV along b and 4.03 eV along c.", "Up to 11 eV, the mean ε₂, smoothed, has peaks of 2.1 at 4.6 eV, 4.7 at 6.6 eV and 5.7 at 9.4 eV."]}, "run_times": {"this_property": ["HSE06 single point with band energies, 2 runs (28 atoms, 24 k-points): 36 s (bands at 2 k-points) and 37 s (bands at 1 k-point) on 16 vCPUs (AMD EPYC).", "r²SCAN single point with independent-particle optics, 2 runs (28 atoms, 54 k-points): 44 s (1 k-point for the optics, 84 empty bands) and 17 min (124 empty bands) on 4 vCPUs (AMD EPYC).", "Together these used 89 vCPU-minutes."]}}